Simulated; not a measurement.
{"formula": "Fe(BF4)F", "space_group": "C2/c", "property": "surface energy and band edges", "of": {"face": "(0 0 1)", "termination": "half a plane of Fe, with F at 0.69 Å beneath it as cut"}, "method": {"name": "r²SCAN+U (U = 2.5 eV on Fe) on a slab, with HSE06 for the band edges that are marked so", "program": "dft", "known_error": "Magnets with a gap are untested, and on ten faces of other crystals ionisation energies were on average 0.8 eV too low in r²SCAN and 0.4 eV off in HSE06, and up to 1.7 and 1.1 too low. No slab in those tests had a U."}, "notes": ["The slab was started in the crystal's magnetic order, and no other was tried at the face.", "The band edges are the crystal's own, and leave out the face's states in the gap.", "The moments are sizes, for each element's outermost atoms, however deep those lie. Each is within a sphere whose radius is about 0.4 of its atom's shortest bond, so a change in that bond at the face changes the value by that alone.", "The cut leaves half of one plane on each side, and a face that ends in a whole plane can have very different values.", "The cut breaks 10.6 Fe–F (1.92 to 2.19 Å) bonds per nm², for the two new faces together.", "The slab is bare and stoichiometric. A learned potential (PET-OMat) chose its cut and starting positions, from which r²SCAN+U relaxed it, with its middle held. A reconstruction may have been missed.", "The remaining notes are on the crystal's structure and ground state.", "In our tests on five chlorides and bromides, the gap in r²SCAN with a U was up to 1.5 eV too narrow. We have tested no fluoride, whose gap may be several eV too narrow.", "r²SCAN+U can choose the wrong magnetic order, or give one to a crystal that really has none."], "caution": "Some of these results are doubtful; see the notes after them.", "structure": {"cell": {"a": 6.954, "b": 8.123, "c": 7.227, "beta": 116.09}, "sites": [["Fe", "4a", 0, 0, 0], ["B", "4e", 0, 0.3404, 0.25], ["F", "4e", 0, 0.9189, 0.25], ["F", "8f", 0.0868, 0.2407, 0.147], ["F", "8f", 0.1614, 0.4396, 0.3931]], "relaxed_in": "r²SCAN+U (U = 2.5 eV on Fe)", "starting_structure": "a calculated one from the Alexandria database", "slab": {"atoms": 84, "thickness_A": 19.5, "surface_cell": {"a": 6.95, "b": 8.12, "gamma": 90.0}}}, "values": {"surface_energy_J_per_m2": 0.39, "ionisation_energy_eV": 6.79, "electron_affinity_eV": 2.84, "ionisation_energy_hse06_eV": 7.1, "electron_affinity_hse06_eV": 2.37, "gap_at_face_eV": 3.33, "empty_surface_states_below_conduction_bottom_eV": 0.63, "tensile_surface_stress_averaged_over_directions_N_per_m": 0.3, "outer_atoms_move_out_from_slab_middle_A": {"Fe": -1.41}, "moment_within_spheres_of_topmost_atoms_μB": {"Fe": 3.37}, "their_moment_within_spheres_in_the_crystal_μB": {"Fe": 3.38}}, "ground_state": {"method": "r²SCAN+U", "program": "dft", "energy_above_hull_meV_per_atom": 5, "magnetic_order": "antiferromagnetic"}, "notes_on_the_results": {"notes": ["Relaxing forms new Fe–F bonds of 1.92 Å in place of severed ones.", "It moves Fe atoms by up to 2.1 Å, so the values are of a face that has rearranged, and may no longer end as it was cut.", "The surface energy isn't converged with thickness, or else the two slabs' spins or orbitals are in different states: a thinner slab gives 0.33 J/m².", "In HSE06 the crystal and the slab may have their open shells in different states, so its band edges are less sure.", "The surface stress isn't converged with thickness: a thinner slab gives 0.0 N/m.", "In the slab's middle, the orbitals that have a U started from the crystal's own filling. Near its faces they went on from a thinner slab's, which had started from that too. The free atoms were slightly shaken. Some or all of the outer Fe ions ended in another filling than the crystal's. The outer ions' other fillings weren't searched, and one may lie lower.", "The remaining notes are on the crystal's structure and ground state.", "The crystal lies 5 meV per atom above another structure of this formula, one from our own calculations in space group P4/n."]}, "run_times": {"this_property": ["The learned potential PET-OMat, first guess at the structure, which DFT may not use (14 atoms): 8 s on 4 vCPUs (Intel Xeon).", "The learned potential PET-OMat, screening and relaxations of candidate slabs, 3 runs (at most 96 atoms): from 72 s (1 face) to 6.8 min (13 faces) on 16 vCPUs (AMD EPYC), summing to 12 min.", "r²SCAN+U relaxation in a fixed cell (42 atoms, 9 k-points, spin-polarised, cell with vacuum, 11 steps): 2.2 min on 16 vCPUs (Intel Xeon).", "r²SCAN+U relaxation in a fixed cell, 3 runs (spin-polarised): from 4 s (14 atoms, 60 k-points, 5 steps) to 8 s (56 atoms, 6 k-points, cell with vacuum, 8 steps) on one H100 GPU, summing to 16 s.", "r²SCAN+U single point, 3 runs (spin-polarised): from 10 s (14 atoms, 60 k-points) to 5.6 min (56 atoms, 9 k-points, cell with vacuum) on 4 vCPUs, summing to 6.0 min.", "r²SCAN+U single point (42 atoms, 12 k-points, spin-polarised, cell with vacuum): 4 s on one H100 GPU.", "r²SCAN+U relaxation in a fixed cell, 5 runs (spin-polarised): from 33 s (28 atoms, 36 k-points, 5 steps) to 4.5 min (56 atoms, 6 k-points, cell with vacuum, 12 steps) on 16 vCPUs (AMD EPYC), summing to 12 min.", "r²SCAN+U single point, 8 runs (spin-polarised): from 13 s (28 atoms, 36 k-points) to 77 s (70 atoms, 12 k-points, cell with vacuum) on 16 vCPUs (AMD EPYC), summing to 5.6 min.", "r²SCAN+U single point with band energies, 3 runs (spin-polarised, cell with vacuum): from 2.5 min (70 atoms, 12 k-points, bands at 29 k-points) to 3.3 min (84 atoms, 9 k-points, bands at 20 k-points) on 16 vCPUs (AMD EPYC), summing to 8.5 min.", "r²SCAN+U single point with band energies, 2 runs (14 atoms, bands at 1 k-point, spin-polarised): 12 s (30 k-points) and 17 s (45 k-points) on 4 vCPUs (AMD EPYC).", "HSE06 single point with band energies (14 atoms, 30 k-points, bands at 4 k-points, spin-polarised): 32 s on 16 vCPUs (AMD EPYC).", "HSE06 single point, 3 runs (spin-polarised, cell with vacuum): from 35 min (42 atoms, 6 k-points) to 83 min (56 atoms, 4 k-points) on 16 vCPUs (AMD EPYC), summing to 2.9 h.", "Together these used 57 vCPU-hours and 20 s of an H100.", "These runs were for 3 cuts of its faces together."]}}